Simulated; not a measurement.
{"formula": "La2RuIr3Ga4", "space_group": "P-4m2", "property": "Bader charges", "method": {"name": "r²SCAN, with Bader's analysis of the density", "program": "our DFT code", "known_error": "In our tests on over 100 crystals, our DFT code's and VASP's mean charges of an element differed by 0.01 e in the median, and by about 0.3 e at most, in perchlorates, where our DFT code's match a calculation with all the electrons."}, "notes": ["Sites are numbered by element in the order of the structure's list, and are given only where an element's atoms differ by 0.05 e or more.", "A Bader charge is not an oxidation state: in a salt it's usually smaller, and in an alloy it also counts how the atoms share the space.", "Our own script averages the atoms' charges, and gives any maximum of the density on a bond between two like atoms of a non-metal or metalloid to those atoms.", "Electrons between the atoms, as in an electride, count as an atom's unless the density has a maximum there.", "The values leave out spin–orbit coupling."], "structure": {"cell": {"a": 4.373, "c": 9.927}, "sites": [["La", "2g", 0, 0.5, 0.2321], ["Ru", "1a", 0, 0, 0], ["Ir", "1b", 0.5, 0.5, 0], ["Ir", "2g", 0, 0.5, 0.626], ["Ga", "1c", 0.5, 0.5, 0.5], ["Ga", "1d", 0, 0, 0.5], ["Ga", "2g", 0, 0.5, 0.879]], "relaxed_in": "r²SCAN", "starting_structure": "a calculated one from the Alexandria database"}, "values": {"mean_charges_e": {"La": 1.64, "Ru": -0.68, "Ir": -1.38, "Ga": 0.38}, "charges_of_unlike_sites_e": {"Ir1": -1.24, "Ir2": -1.45, "Ga1": 0.46, "Ga2": 0.47, "Ga3": 0.3}, "mean_basin_volumes_Å3": {"La": 20.7, "Ru": 19.3, "Ir": 24.6, "Ga": 13.8}}, "ground_state": {"method": "r²SCAN", "program": "our DFT code", "energy_above_hull_meV_per_atom": 8, "magnetic_order": "none"}, "run_times": {"this_property": ["Our DFT code, r²SCAN single point with Bader charges (10 atoms, 486 k-points): 48 s on 4 vCPUs (AMD EPYC)."]}}